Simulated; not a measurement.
{"formula": "CsReO4", "space_group": "I4_1/amd", "property": "large polarons", "method": {"name": "r²SCAN, by Fröhlich's model and Feynman's solution of it, from the band masses, the Born charges and the vibrations at Γ", "program": "dft", "known_error": "In our tests on six simple semiconductors and halides, the electrons' coupling lay within 20% of the value that follows from measurements in five (listed by Devreese, arXiv:cond-mat/0004497) and was half of it in CuCl (whose measured phonon we took from memory), and holes, edges of d or f bands and compounds of Pb, Bi or Po weren't tested."}, "notes": ["Spin–orbit coupling is left out. Where an edge is made of the levels of Re, other than s levels, it can change that carrier's mass severalfold, and the other values change with the mass.", "Masses are in electron masses, at the polar phonons' energy from each band edge, and α is the Fröhlich coupling. The model leaves out short-range forces, which can trap a carrier whatever its α.", "Here k is in the reciprocal vectors of the cell that is given.", "The remaining notes are on the crystal's structure and ground state.", "A real form can lie above another if it is made at high pressure or temperature. DFT can also misrank two forms, as r²SCAN puts rutile above anatase, and hcp Co above bcc.", "The gap in r²SCAN is typically 20 to 30% too narrow, by our tests."], "caution": "Some of these results are doubtful; see the notes after them.", "values": {"electron_frohlich_coupling": null, "electron_polaron_binding_meV": null, "electron_polaron_mass_m_e": null, "hole_frohlich_coupling": null, "hole_polaron_binding_meV": null, "hole_polaron_mass_m_e": null, "mean_longitudinal_polar_phonon_meV": null}, "structure": {"origin_choice": 2, "cell": {"a": 5.912, "c": 14.749}, "sites": [["Cs", "4a", 0, 0.75, 0.125], ["Re", "4b", 0, 0.25, 0.375], ["O", "16h", 0, 0.0101, 0.3079]], "relaxed_in": "r²SCAN", "starting_structure": "a calculated one from the Materials Project"}, "ground_state": {"method": "r²SCAN", "program": "dft", "energy_above_hull_meV_per_atom": 10, "magnetic_order": "none"}, "notes_on_the_results": {"notes": ["A vibration at Γ is imaginary, at 49i cm⁻¹, so the crystal would distort. That vibration's kinetic energy is 100% O.", "ε∞ is 2.52. What follows is for the undistorted crystal, and leaves out any vibration that stays imaginary with the long wave's own field. By the others, 1/ε∞ − 1/ε₀, as a mean over directions, is 0.217. The longitudinal polar modes that screen most lie between 9 and 120 meV. One mean stands for them only roughly. Of all this, only ε∞ counts as a value.", "Electrons, at Γ: the conductivity mass is 2.5, and α uses ⟨√m⟩² = 2.7. Summed over the polar modes, α is 11.07, and with a mean phonon of 17 meV the length √(ħ/2mω) is 9.2 Å. The polaron is bound by 266 meV, and its mass is 940. With the band's anisotropy, the coupling is taken to add to the polaron's mass as α = 12.77 would in a round band. By direction and band, the masses run from about 1.8 to 7.2 or more, so one mass stands for them only roughly. The polaron's binding and mass are unsure, since so strongly coupled a carrier may well trap itself and hop, which a large polaron's model doesn't describe. None of these numbers for the electrons counts as a value, since the crystal would distort.", "Holes, at Γ: the conductivity mass is 3.9, and α uses ⟨√m⟩² = 4.1. Summed over the polar modes, α is 14.25, and with a mean phonon of 16 meV the length √(ħ/2mω) is 7.5 Å. The polaron is bound by 399 meV, and its mass is 3000. The polaron's binding and mass are unsure, since so strongly coupled a carrier may well trap itself and hop, which a large polaron's model doesn't describe. None of these numbers for the holes counts as a value, since the crystal would distort, and since in r²SCAN another valley at a point near k = (0.58, 0, 0), or a flat stretch of the band, lies within 0.05 eV of their edge, and the model leaves that out.", "The remaining notes are on the crystal's structure and ground state.", "The crystal lies 10 meV per atom above another structure of this formula, one from the Materials Project in space group Pnma."]}, "run_times": {"this_property": ["r²SCAN DFPT Γ-point phonons, permittivity and Born charges with their ground state (12 atoms, 32 k-points, further k-points of its own for the field's response): 56 s on 4 vCPUs (Intel Xeon 6975P-C).", "r²SCAN single point with band energies, 4 runs (12 atoms, 32 k-points): from 7 s (bands at 10 k-points) to 15 s (bands at 49 k-points) on 4 vCPUs (Intel Xeon), summing to 38 s.", "Together these used 6.3 vCPU-minutes."]}}